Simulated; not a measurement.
{"formula": "BeSO4", "space_group": "I-4", "property": "an error bar on a formation energy", "method": {"name": "BEEF-vdW's ensemble, starting from the crystal as relaxed in r²SCAN", "program": "VASP 6.6.1", "settings": {"compare": "elements"}, "run_in": "BEEF-vdW", "as_run": ["Energies in BEEF-vdW, by VASP. Each spread is one standard deviation over its ensemble of functionals, with the structures and densities held.", "The crystal was relaxed again in BEEF-vdW, and its volume grew by 3.8%."], "by_quantity": ["formation energy: BEEF-vdW, with its ensemble's spread"], "in_general": "The crystal, its elements and competing phases are relaxed in BEEF-vdW, which has an ensemble of variants (Wellendorff et al., 2012). All variants are GGAs with the same dispersion, so their spread misses shared errors. Of our 124 nonmagnetic compounds, 65% had a measured enthalpy within one spread. BEEF-vdW's formation enthalpies averaged 0.18 eV per atom too shallow for insulators, 0.12 for carbides, nitrides and borides, and about right for intermetallics. VASP gives the energies, their parts, forces and stresses, and ASE makes the ensemble's members from the parts. Our own scripts step the structures to their minima, take differences between phases, and work out the members' spread and shares."}, "notes": ["Energies in BEEF-vdW, by VASP. Each spread is one standard deviation over its ensemble of functionals, with the structures and densities held.", "It wasn't set against any competing phase."], "values": {"formation_energy_in_BEEF-vdW_in_eV_per_atom": -1.79, "spread_of_the_formation_energy_over_BEEF-vdW's_ensemble_in_eV_per_atom": 0.163}, "structure": {"cell": {"a": 4.494, "c": 6.913}, "sites": [["Be", "2a", 0, 0, 0], ["S", "2c", 0, 0.5, 0.25], ["O", "8g", 0.1371, 0.2665, 0.13]], "relaxed_in": "r²SCAN", "starting_structure": "a measured one from the Crystallography Open Database"}, "notes_on_the_results": {"notes": ["The crystal was relaxed again in BEEF-vdW, and its volume grew by 3.8%.", "Formation energy: −1.790 eV per atom, with a spread of 0.163, from hcp Be (space group P6_3/mmc), orthorhombic S₈ (space group Fddd) and O₂ molecules."], "on_the_method": {"uncertainty_of_the_calculation": {"formation energy": "0.16 eV per atom"}}}, "run_times": {"this_calculation": ["VASP, BEEF-vdW single point, 2 runs (6 atoms): 12 s (4×4×4 k-mesh, light settings) and 32 s (300 k-points) on 16 vCPUs (AMD EPYC).", "The learned potential PET-OMat, finite-difference Hessian to precondition DFT's relaxation (6 atoms): 11 s on 4 vCPUs (AMD EPYC).", "VASP, BEEF-vdW relaxation (6 atoms, 4×4×4 k-mesh, 3 steps): 43 s on 16 vCPUs (AMD EPYC).", "VASP, BEEF-vdW single point with its error ensemble, 3 runs: from 12 s (2 atoms, 7,935 k-points) to 4.4 min (2 atoms, 1 k-point, spin-polarised) on 16 vCPUs (AMD EPYC), summing to 5.1 min.", "VASP, BEEF-vdW single point with its error ensemble (32 atoms, 32 k-points): 2.8 min on 32 vCPUs (AMD EPYC).", "Together these used 3.2 vCPU-hours."]}}